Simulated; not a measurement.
{"series": "Adatoms on Mo(110) with Bi in a quarter of its top layer", "what_changes": "the adatom", "about": "These values are gathered from the members' own records, and the series may have further members that aren't given here. A pair of members is compared in the methods that have both. The methods disagree on it if two put it in opposite orders, each by more than any stated margin, and it's otherwise too close to tell if one is within that margin. Signs are counted likewise. A percentage is null where the mean size is within the margin. Agreement between methods doesn't show that they're right.", "quantities": [{"quantity": "barrier for hopping, in the easiest direction, in eV", "methods_and_checks": ["Plane-wave PAW in the DFT code. Sites and paths were searched on a learned potential that was corrected to each member's first method, and were converged in every semilocal one, while any hybrid's values are single points. A barrier for hopping is the highest saddle on the lowest route that was found from the adatom's lowest site to a copy of it, less that site's energy. On flat faces, mostly of metals, r²SCAN+rVV10's barriers have a median error of 26% against 87 measurements, which misses our mark of 20%. No strained, capped, alloyed or partly covered metal was among them."], "members": [{"member": "Co", "note": "Its own record lists a doubt, and the adatom is only metastable on the surface. A rearranged structure has an adsorption energy of -5.32 eV in r²SCAN+rVV10.", "r²SCAN+rVV10": 0.934, "PBEsol": 1.19, "RPBE": 1.087}, {"member": "Cu", "r²SCAN+rVV10": 0.773, "PBEsol": 0.753, "RPBE": 0.612}], "agreement": {"margin": 0.02, "all methods": {"on_each_member's_sign": {"agree": 2, "disagree": 0}, "on_each_pair's_order": {"agree": 1, "disagree": 0}}, "PBEsol against r²SCAN+rVV10": {"on_each_member's_sign": {"agree": 2, "disagree": 0}, "on_each_pair's_order": {"agree": 1, "disagree": 0}, "mean_difference": 0.118, "mean_absolute_difference_as_percent_of_the_mean_size": 16.2, "mean_absolute_difference_in_changes_between_members_as_percent_of_their_mean_size": 171.4}, "RPBE against r²SCAN+rVV10": {"on_each_member's_sign": {"agree": 2, "disagree": 0}, "on_each_pair's_order": {"agree": 1, "disagree": 0}, "mean_difference": -0.004, "mean_absolute_difference_as_percent_of_the_mean_size": 18.4, "mean_absolute_difference_in_changes_between_members_as_percent_of_their_mean_size": 195.0}}}, {"quantity": "adsorption energy, in eV", "methods_and_checks": ["Plane-wave PAW in the DFT code. Sites and paths were searched on a learned potential that was corrected to each member's first method, and were converged in every semilocal one, while any hybrid's values are single points. An adsorption energy is from the clean slab and the free atom, and is negative where the atom binds. Against 26 measured adsorption energies of metal atoms, nearly all on metals, r²SCAN+rVV10's median error is 26% (0.53 eV; always guessing the measured median gives 15%), and it binds too strongly in 21. That misses our mark of 10%."], "members": [{"member": "Co", "note": "Its own record lists a doubt, and the adatom is only metastable on the surface. A rearranged structure has an adsorption energy of -5.32 eV in r²SCAN+rVV10.", "r²SCAN+rVV10": -3.457, "PBEsol": -4.45, "RPBE": -3.181}, {"member": "Cu", "r²SCAN+rVV10": -3.235, "PBEsol": -3.262, "RPBE": -2.437}, {"member": "Mo", "note": "Its own record lists a doubt, and the adatom is only metastable on the surface. A rearranged structure has an adsorption energy of -6.82 eV in r²SCAN+rVV10.", "r²SCAN+rVV10": -3.694, "PBEsol": -4.779, "RPBE": -3.62}, {"member": "Ru", "note": "Its own record lists a doubt, and the adatom is only metastable on the surface. A rearranged structure has an adsorption energy of -7.09 eV in r²SCAN+rVV10.", "r²SCAN+rVV10": -5.182, "PBEsol": -6.105, "RPBE": -4.721}, {"member": "W", "note": "Its own record lists a doubt, and the adatom is only metastable on the surface. A rearranged structure has an adsorption energy of -8.70 eV in r²SCAN+rVV10.", "r²SCAN+rVV10": -5.301, "PBEsol": -6.118, "RPBE": -4.967}], "agreement": {"margin": 0.02, "all methods": {"on_each_member's_sign": {"agree": 5, "disagree": 0}, "on_each_pair's_order": {"agree": 9, "disagree": 0, "too_close_to_tell": 1}}, "PBEsol against r²SCAN+rVV10": {"on_each_member's_sign": {"agree": 5, "disagree": 0}, "on_each_pair's_order": {"agree": 9, "disagree": 0, "too_close_to_tell": 1}, "mean_difference": -0.769, "mean_absolute_difference_as_percent_of_the_mean_size": 18.4, "mean_absolute_difference_in_changes_between_members_as_percent_of_their_mean_size": 39.1}, "RPBE against r²SCAN+rVV10": {"on_each_member's_sign": {"agree": 5, "disagree": 0}, "on_each_pair's_order": {"agree": 10, "disagree": 0}, "mean_difference": 0.389, "mean_absolute_difference_as_percent_of_the_mean_size": 9.3, "mean_absolute_difference_in_changes_between_members_as_percent_of_their_mean_size": 27.9}}}]}